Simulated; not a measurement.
{"formula": "Rh2IrPt9", "space_group": "P4/mmm", "property": "magnetic moments under pressure", "method": {"name": "r²SCAN, from cells of slightly less and more volume with the shape and atoms relaxed, at 0 K", "program": "dft", "known_error": "In our tests of r²SCAN on three strongly magnetic metals, the net moment's fall with pressure was within 12% of the measured one in two of them, but three times too small in YFe₂, and in 29 crystals whose d ln m/d ln V was 1 or more, another meta-GGA found no magnetic order in half, and typically differed by a factor of two in the rest."}, "notes": ["The values leave out spin–orbit coupling.", "The remaining notes are on the crystal's structure and ground state.", "The magnetic orders were compared without spin–orbit coupling, which is strong on Rh, and can change which is lowest."], "caution": "The crystal's structure or ground state is in some doubt; see the notes after the results.", "values": {"log_moment_slope_with_log_volume": 19.4, "hydrostatic_bulk_modulus_GPa": 274}, "structure": {"cell": {"a": 3.907, "c": 11.747}, "sites": [["Rh", "2g", 0, 0, 0.3327], ["Ir", "1a", 0, 0, 0], ["Pt", "1c", 0.5, 0.5, 0], ["Pt", "2e", 0, 0.5, 0.5], ["Pt", "2h", 0.5, 0.5, 0.3342], ["Pt", "4i", 0, 0.5, 0.1666]], "relaxed_in": "r²SCAN", "starting_structure": "a calculated one from the Alexandria database"}, "ground_state": {"method": "r²SCAN", "program": "dft", "energy_above_hull_meV_per_atom": 38, "magnetic_order": "ferromagnetic", "kind_of_order_is_decided_in_this_method": false}, "notes_on_the_results": {"notes": ["With 2% less and more volume (steps of 0.02 in ln V), and the shape and atoms relaxed, in the same magnetic order, the pressure changes by +5.81 and −5.13 GPa, which is a bulk modulus of 274 GPa. Each 1% of volume changes a by 0.33% and c by 0.35%.", "The integral of the spin density's size, which is 0.16 μB per atom, changes by −37.21% when squeezed and by +40.45% when stretched, so d ln m/d ln V is 19.41. The net moment changes by −0.568 and +0.600 μB per formula unit.", "The remaining notes are on the crystal's structure and ground state.", "The magnetic order is undecided, since the lowest states are too close to rank with confidence. DFT often gives a metal weak moments that the real one lacks, so this one's may not be real.", "Spin–orbit coupling takes the ground state's largest spin moment from 0.56 to 0.32 μB."]}, "run_times": {"this_property": ["r²SCAN relaxation in a fixed cell, 9 runs (12 atoms, 486 k-points, spin-polarised): from 21 s (1 step) to 59 s (2 steps) on 16 vCPUs (Intel Xeon), summing to 5.6 min."]}}